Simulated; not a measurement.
{"formula": "HfPdSb", "space_group": "Pnma", "property": "dilute substitutional solute", "of": {"solute": "Ba"}, "method": {"name": "r²SCAN supercell, relaxed in a fixed cell and corrected for its strain", "program": "dft", "known_error": "In pure non-magnetic metals, plain r²SCAN missed 22 measured heats of solution by 0.13 eV on average and up to 0.5, 32 changes of volume by 0.6 Å³ and up to 3.8, with transition metals' the worst, and 18 bindings with a vacancy by 0.07 eV and up to 0.2, and all three heats at saturation were 0.3 to 0.7 eV too high; no compound was checked."}, "notes": ["One atom of Ba took the place of one of Hf or Sb or Pd in a supercell of 48 atoms that repeats every 10.4 Å, and the atoms were relaxed in the fixed cell. Each of three unlike sites was calculated.", "The values leave out spin–orbit coupling."], "caution": "Some of these results are doubtful; see the notes after them.", "values": {"replaces": "Hf", "heat_of_solution_from_its_element_eV": -0.12, "chemical_potential_of_the_replaced_atom_for_that_heat_from_its_element_eV": -0.6, "heat_of_solution_at_saturation_eV": 1.72, "change_of_volume_Å3_per_solute_atom": 21.4}, "structure": {"cell": {"a": 6.642, "b": 4.393, "c": 7.951}, "sites": [["Hf", "4c", 0.0166, 0.25, 0.2078], ["Pd", "4c", 0.1662, 0.25, 0.5754], ["Sb", "4c", 0.2578, 0.25, 0.9]], "relaxed_in": "r²SCAN", "starting_structure": "a calculated one from the Materials Cloud three-dimensional crystals database, as copied in the data set Massive Atomic Diversity"}, "ground_state": {"method": "r²SCAN", "program": "dft", "energy_above_hull_meV_per_atom": 117, "magnetic_order": "none"}, "notes_on_the_results": {"notes": ["Its heat of solution on Hf is −0.12 eV, counted from bcc Ba (space group Im-3m), so dissolving it gives off heat. By these energies the host lies above a mixture of other phases, and so can't grow in equilibrium. The conditions that those would set stand in for its growth, with a chemical potential, counted from the element at 0 K, of −0.60 eV for Hf. The heat would be 3.84 eV on Sb and 4.33 eV on Pd. At saturation the heat on Hf is 1.72 eV, with chemical potentials, counted from the elements at 0 K, of −1.85 eV for Ba and −0.60 eV for Hf, in equilibrium with solid HfPd₃ from the Materials Project, solid HfSb from the Materials Project, solid Hf₃Pd₄Sb₄ from OQMD and solid Ba₅Sb₄ from the Materials Project. That heat depends on how stable solid Hf₃Pd₄Sb₄ really is, for which only a predicted structure was used. The higher the heat at saturation, the less dissolves. The host lies 117 meV per atom above its competing phases of other formulas, and is taken as level with them for the chemical potentials, which is a convention: setting them by the host and some of those phases could move a heat by many times that much.", "With the Ba on Hf, relaxing moves the nearest atoms: 5 Sb by 0.11 to 0.24 Å outwards; 6 Pd by 0.10 Å outwards on average; 2 Hf by 0.14 Å outwards on average. The Ba ends 0.05 Å off the site, and as nearest neighbours has 6 Sb at 3.12 to 3.49 Å, 6 Pd at 3.18 to 3.31 Å and 2 Hf at 3.54 Å. By the cell's stress and the host's bulk modulus, each atom of Ba would swell the crystal by 21.4 Å³, or 111% of a mean atom's volume. For the fixed cell's strain, 0.15 eV has been taken off its energy there. For a large misfit, larger cells changed the heats by up to 0.2 eV in our three tests, and may change them by more. One Hf lies 6.6 Å away, about as far as the supercell reaches, yet its bond to one Pd, which is 5.1 Å from the defect, goes from 3.09 to 2.88 Å. So the distortion may be that of the defect and its copies together, and a lone one's may differ. This state has no moments, and no run started with one on the solute.", "On Sb the Ba would change the volume by +15.4 Å³, ends 0.98 Å off the site, and has 5 Pd at 2.84 to 3.30 Å and 3 Hf at 2.86 to 2.95 Å.", "With the Ba on Pd, a check fails. Of the 25 atoms over 5.1 Å away, it moves 1 by more than the 0.5 Å that is allowed. The largest such move is Hf's 0.58 Å, so the supercell may be too small for it, or the crystal unstable. That bears only on a much dearer site's figure.", "No site between the atoms was calculated. Each cell was relaxed again after the Ba had been pushed 0.3 Å off its place, so that no symmetry could hold it. That gained no more than 0.02 eV. A lower form may still have been missed. Zero-point motion and the entropy of vibrations are left out."]}, "run_times": {"this_property": ["Choice of a supercell: 2 s on 16 vCPUs (AMD EPYC).", "r²SCAN single point, 9 runs: from 23 s (12 atoms, 768 k-points) to 6.8 min (48 atoms, 192 k-points) on 16 vCPUs, summing to 19 min.", "r²SCAN relaxation in a fixed cell, 9 runs (48 atoms, 16 k-points): from 50 s (5 steps) to 2.9 min (7 steps) on 16 vCPUs, summing to 14 min.", "Together these used 9.0 vCPU-hours.", "Its runs, timed or not, include those on the perfect crystal, but not any shared ones behind its elements' energies and its competing phases."]}}